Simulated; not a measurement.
{"material": "Cmcm ZrSi₂(010) on C2/m Ni₃Sn₄(100)", "family": "joints between two conductors", "design": {"substrate": "Ni3Sn4", "film": "ZrSi2", "fit": 1}, "method": "One abrupt interface between two stoichiometric slabs in vacuum, at 0 K, with the film strained to the substrate. Indices are on the axes of each space group's standard setting. Each crystal was relaxed beforehand in r²SCAN+rVV10 in VASP. The learned potential PET-MAD ranked its faces and endings, and with D3 chose the arrangement, and but for magnetic metals and some other magnets set the film's thinning and inner displacements and each slab's far face, which DFT holds as they are. r²SCAN+rVV10 in our DFT code (PAW, 480 eV, dipole correction) relaxed up to 6 Å on each side of the interface, and the same atoms of each slab alone, for up to three pairs of endings. The values are those of the pair with the highest work of separation less the cost of its two cuts, which is the potential's less what the bare slabs gain in DFT.", "check_against_measurements": {"summary": "The works were compared with published values for 30 pairs. The 6 pairs of solid elements, whose values rest on estimated surface energies, were 0.27 J/m² off (root mean square), but the 24 of a metal on a carbide, nitride or boride, mostly measured as liquid drops and then raised by 28% (the median by which the solid metals' calculated surface energies exceed their liquids' measured surface tensions), were 1.3 J/m² too high on average, and their differences hardly beat predicting none (1.15 against 1.26 J/m²). The work functions of 41 faces, nearly all of elements, were 0.31 eV off, and 0.11 eV too low on average. Works between other compounds, and the distance, are unchecked. About a fifth of the library was added after this comparison: most of its magnets, ordered alloys and semimetals, every crystal of over 24 atoms, and those with Pr, Nd or a noble gas.", "properties": {"work of separation": {"bar": "missed, with an error in a change of 1.18 J/m², against a bar of 0.45 and 1.44 for predicting no change", "least_change_taken_as_resolved": "1.45 J/m²"}, "contact potential": {"bar": "missed, with an error in a change of 0.41 eV, against a bar of 0.30 and 0.82 for predicting no change", "least_change_taken_as_resolved": "0.45 eV"}}}, "warnings": ["Nothing tests how far the two crystals would react in time, or whether this interface could be grown. Other faces, endings or oxygen contents can give very different values."], "caution": "Some of these results are doubtful; see the notes after them.", "substrate": {"formula": "Ni3Sn4", "space_group": "C2/m", "lattice_lengths_A": [12.135, 4.041, 5.201], "face": "(100)", "cells_in_the_ending": 1, "outer_planes_before_relaxing": "Ni, Sn at 0.8 Å, Sn at 2.0 Å, Ni at 2.5 Å", "on_the_relaxed_bare_face": "each element's outermost atom lies at a depth of 0.0 Å for Ni and 0.5 Å for Sn", "bare_work_function_eV": 4.4}, "film": {"formula": "ZrSi2", "space_group": "Cmcm", "lattice_lengths_A": [3.682, 14.811, 3.664], "face": "(010)", "cells_in_the_ending": 1, "outer_planes_before_relaxing": "Si₂, Zr at 2.1 Å, Si at 2.9 Å", "on_the_relaxed_bare_face": "each element's outermost atom lies at a depth of 0.0 Å for Si and 2.0 Å for Zr", "note": "The lattice lengths are the unstrained crystal's, and the bare levels the strained film's.", "bare_work_function_eV": 5.13}, "fit": "6 cells of ZrSi₂(010) on 4 of Ni₃Sn₄(100), with [101] along [001], in 84.1 Å² and 128 atoms; the film is strained by +3.7% and +0.1% in the plane and −1.1% along its normal", "values": {"work_of_separation_J_per_m2": 3.03, "shortest_distance_across_A": 2.23, "contact_potential_eV": 0.73}, "standard_errors": {"work_of_separation_J_per_m2": 0.04, "contact_potential_eV": 0.84, "shortest_distance_across_A": 0.01}, "definitions": {"work_of_separation_J_per_m2": "The energy to part the interface into two relaxed slabs, with the film still strained.", "shortest_distance_across_A": "The shortest distance between an atom of the substrate and one of the film.", "contact_potential_eV": "The film's work function less the substrate's, on the bare faces that join.", "standard_errors": "Rough allowances for tied endings, a field in a slab, charge in r²SCAN's bands or a semimetal's gap on the k-mesh. They aren't statistical, and leave out the method's own error."}, "search": ["the learned potential PET-MAD, with D3's dispersion, relaxed 72 placings of 9 pairs of endings, and has a work of separation of 3.12 J/m² for this one", "Ni₃Sn₄ ends, before relaxing and in one cell of its face, in Ni, Sn at 0.8 Å, Sn at 2.0 Å, Ni at 2.5 Å", "ZrSi₂ ends, before relaxing and in one cell of its face, in Si₂, Zr at 2.1 Å, Si at 2.9 Å"], "other_endings": ["in the same DFT with ZrSi₂ ending in Zr, Si at 0.8 Å, Si at 2.3 Å, which ranks 0.20 J/m² behind: contact potential −0.95 eV and work of separation 2.95 J/m², with a bare work function of 3.45 eV for ZrSi₂ and Si–Ni nearest across (its joined cell's furthest atom, of Ni, moved 2.22 Å; less sure, for a rearranged joined cell and a rearranged bare slab)", "in the same DFT with ZrSi₂ ending in Si, Zr at 0.8 Å, Si₂ at 2.9 Å, which ranks 0.34 J/m² behind: contact potential −0.26 eV and work of separation 2.68 J/m², with a bare work function of 4.14 eV for ZrSi₂ and Si–Ni nearest across (its joined cell's furthest atom, of Si, moved 0.53 Å; less sure, for a rearranged bare slab)", "another pair of endings ties with the first, in this ranking or in the potential's alone, so its values could have come first"], "bonding": "shortest distance across 2.23 Å (Si–Ni, the film's atom first); contacts within 1.17 times their covalent radii and 0.7 Å of both atoms' shortest: Si–Ni 19.0 per nm² at 2.23–2.38 Å, Si–Sn 7.1 per nm² at 2.64–2.79 Å", "structure": {"cell_A": [[0.0, 5.201, 0.0], [-16.162, 0.0, 0.0], [0.0, 0.0, 38.4]], "symbols": "Sn Sn Ni Ni Sn Sn Ni Sn Sn Ni Ni Sn Sn Ni Sn Sn Ni Ni Sn Sn Ni Sn Sn Ni Ni Sn Sn Ni Sn Sn Ni Ni Sn Sn Ni Sn Sn Ni Ni Sn Sn Ni Sn Sn Ni Ni Sn Sn Ni Sn Sn Ni Ni Sn Sn Ni Zr Si Si Zr Si Si Zr Si Si Zr Si Si Zr Si Si Zr Si Si Zr Si Si Zr Si Si Zr Si Si Zr Si Si Zr Si Si Zr Si Si Zr Si Si Zr Si Si Zr Si Si Zr Si Si Zr Si Si Zr Si Si Zr Si Si Zr Si Si Zr Si Si Zr Si Si Zr Si Si Zr Si Si", "substrate_atoms": 56, "positions_from_the_learned_potential_A": [[-10.1, 0.59, 6.96], [-12.13, 3.58, 7.89], [-12.13, 1.03, 8.68], [-10.1, 4.71, 9.41], [-10.1, 2.15, 9.86], [-12.12, 4.99, 11.03], [-10.1, 3.62, 11.9], [-8.09, 2.21, 12.76], [-10.1, 5.07, 13.89], [-10.1, 2.46, 14.54], [-8.08, 0.95, 15.21], [-12.11, 3.57, 15.75], [-10.1, 1.06, 16.86], [-12.39, 4.96, 17.8], [-6.06, 0.59, 6.96], [-8.09, 3.58, 7.89], [-8.08, 1.03, 8.68], [-6.06, 4.71, 9.41], [-6.06, 2.15, 9.86], [-8.08, 4.99, 11.03], [-6.06, 3.62, 11.9], [-4.02, 2.25, 12.74], [-6.06, 5.13, 13.86], [-6.04, 2.57, 14.44], [-4.01, 1.12, 15.12], [-8.09, 3.57, 15.75], [-6.01, 1.35, 16.69], [-7.81, 4.96, 17.8], [-2.02, 0.59, 6.96], [-4.04, 3.58, 7.89], [-4.04, 1.03, 8.68], [-2.02, 4.71, 9.41], [-2.02, 2.15, 9.86], [-4.04, 4.99, 11.03], [-2.02, 3.62, 11.9], [-0.02, 2.25, 12.74], [-2.02, 5.18, 13.9], [-2.02, 2.7, 14.52], [-0.03, 1.12, 15.11], [-4.08, 3.8, 15.91], [-2.02, 1.51, 16.77], [-4.76, 4.87, 18.28], [-14.14, 0.59, 6.96], [-0.0, 3.58, 7.89], [-0.0, 1.03, 8.68], [-14.14, 4.71, 9.41], [-14.14, 2.15, 9.86], [-0.0, 4.99, 11.03], [-14.14, 3.62, 11.9], [-12.11, 2.21, 12.76], [-14.15, 5.13, 13.86], [-14.16, 2.57, 14.44], [-12.12, 0.95, 15.21], [-16.12, 3.8, 15.91], [-14.2, 1.36, 16.69], [-15.43, 4.87, 18.27], [-10.1, 2.32, 31.44], [-7.41, 2.32, 31.12], [-8.75, 3.61, 29.44], [-8.75, 1.02, 28.57], [-7.4, 2.31, 26.47], [-10.09, 2.32, 26.47], [-8.75, 3.62, 24.35], [-8.74, 1.02, 23.58], [-7.38, 4.95, 22.06], [-7.43, 2.36, 21.34], [-6.37, 3.46, 18.98], [-8.87, 3.58, 19.24], [-15.49, 2.32, 31.44], [-12.79, 2.32, 31.12], [-14.13, 3.61, 29.44], [-14.14, 1.02, 28.57], [-12.79, 2.31, 26.47], [-15.48, 2.32, 26.47], [-14.13, 3.62, 24.35], [-14.13, 1.02, 23.58], [-12.8, 4.94, 22.05], [-12.77, 2.36, 21.34], [-11.32, 3.58, 19.24], [-13.83, 3.46, 18.98], [-12.79, 4.92, 31.44], [-10.1, 4.92, 31.12], [-11.44, 1.01, 29.44], [-11.44, 3.62, 28.57], [-10.09, 4.92, 26.47], [-12.79, 4.92, 26.47], [-11.44, 1.02, 24.35], [-11.44, 3.62, 23.58], [-10.09, 2.33, 22.11], [-10.09, 4.93, 21.39], [-8.83, 1.09, 19.35], [-11.36, 1.09, 19.36], [-4.71, 2.32, 31.44], [-2.02, 2.32, 31.12], [-3.36, 3.61, 29.44], [-3.36, 1.02, 28.57], [-2.01, 2.31, 26.47], [-4.7, 2.32, 26.47], [-3.36, 3.62, 24.35], [-3.36, 1.02, 23.58], [-2.01, 4.9, 22.02], [-2.01, 2.29, 21.32], [-0.83, 3.47, 19.02], [-3.2, 3.47, 19.02], [-2.02, 4.92, 31.44], [-15.49, 4.92, 31.12], [-0.67, 1.01, 29.44], [-0.67, 3.62, 28.57], [-15.48, 4.92, 26.47], [-2.01, 4.92, 26.47], [-0.67, 1.02, 24.35], [-0.66, 3.62, 23.58], [-15.49, 2.3, 22.03], [-15.46, 4.88, 21.23], [-13.84, 0.99, 19.27], [-0.78, 1.1, 19.19], [-7.41, 4.92, 31.44], [-4.71, 4.92, 31.12], [-6.05, 1.01, 29.44], [-6.06, 3.62, 28.57], [-4.71, 4.92, 26.47], [-7.4, 4.92, 26.47], [-6.05, 1.02, 24.35], [-6.05, 3.62, 23.58], [-4.71, 2.29, 22.03], [-4.72, 4.88, 21.22], [-3.25, 1.1, 19.19], [-6.35, 0.99, 19.28]], "relaxed_positions_A": [[-10.1, 0.59, 6.96], [-12.13, 3.58, 7.89], [-12.13, 1.03, 8.68], [-10.1, 4.71, 9.41], [-10.1, 2.15, 9.86], [-12.12, 4.99, 11.03], [-10.1, 3.62, 11.9], [-8.1, 2.21, 12.75], [-10.1, 5.1, 13.88], [-10.1, 2.5, 14.55], [-8.07, 0.98, 15.22], [-12.11, 3.62, 15.75], [-10.1, 1.13, 16.85], [-12.5, 4.97, 17.83], [-6.06, 0.59, 6.96], [-8.09, 3.58, 7.89], [-8.08, 1.03, 8.68], [-6.06, 4.71, 9.41], [-6.06, 2.15, 9.86], [-8.08, 4.99, 11.03], [-6.06, 3.62, 11.9], [-4.02, 2.25, 12.74], [-6.05, 5.15, 13.86], [-6.06, 2.58, 14.4], [-4.03, 1.13, 15.15], [-8.1, 3.62, 15.75], [-6.01, 1.44, 16.69], [-7.71, 4.98, 17.83], [-2.02, 0.59, 6.96], [-4.04, 3.58, 7.89], [-4.04, 1.03, 8.68], [-2.02, 4.71, 9.41], [-2.02, 2.15, 9.86], [-4.04, 4.99, 11.03], [-2.02, 3.62, 11.9], [-0.02, 2.25, 12.74], [-2.02, 5.19, 13.91], [-2.02, 2.68, 14.54], [-0.02, 1.12, 15.15], [-4.07, 3.8, 15.88], [-2.02, 1.55, 16.81], [-4.74, 4.88, 18.23], [-14.14, 0.59, 6.96], [-0.0, 3.58, 7.89], [-0.0, 1.03, 8.68], [-14.14, 4.71, 9.41], [-14.14, 2.15, 9.86], [-0.0, 4.99, 11.03], [-14.14, 3.62, 11.9], [-12.11, 2.21, 12.74], [-14.15, 5.15, 13.86], [-14.14, 2.58, 14.4], [-12.13, 0.99, 15.23], [-16.13, 3.8, 15.88], [-14.19, 1.44, 16.69], [-15.46, 4.88, 18.22], [-10.11, 2.34, 31.49], [-7.41, 2.34, 31.17], [-8.75, 3.64, 29.49], [-8.76, 1.04, 28.61], [-7.41, 2.34, 26.52], [-10.1, 2.34, 26.52], [-8.75, 3.64, 24.4], [-8.75, 1.04, 23.62], [-7.39, 4.96, 22.07], [-7.43, 2.38, 21.36], [-6.31, 3.49, 19.06], [-8.85, 3.59, 19.21], [-15.49, 2.34, 31.49], [-12.8, 2.34, 31.17], [-14.14, 3.64, 29.49], [-14.14, 1.04, 28.61], [-12.79, 2.34, 26.52], [-15.49, 2.34, 26.52], [-14.14, 3.64, 24.4], [-14.14, 1.04, 23.62], [-12.8, 4.96, 22.07], [-12.78, 2.38, 21.36], [-11.35, 3.59, 19.21], [-13.89, 3.49, 19.05], [-12.8, 4.94, 31.49], [-10.11, 4.94, 31.17], [-11.45, 1.04, 29.49], [-11.45, 3.64, 28.61], [-10.1, 4.94, 26.52], [-12.79, 4.94, 26.52], [-11.45, 1.04, 24.4], [-11.45, 3.64, 23.62], [-10.1, 2.35, 22.12], [-10.1, 4.95, 21.36], [-8.81, 1.09, 19.32], [-11.39, 1.08, 19.32], [-4.72, 2.34, 31.49], [-2.03, 2.34, 31.17], [-3.37, 3.64, 29.49], [-3.37, 1.04, 28.61], [-2.02, 2.34, 26.52], [-4.71, 2.34, 26.52], [-3.37, 3.64, 24.4], [-3.36, 1.04, 23.62], [-2.02, 4.92, 22.05], [-2.02, 2.3, 21.36], [-0.83, 3.47, 19.01], [-3.2, 3.47, 19.01], [-2.02, 4.94, 31.49], [-15.49, 4.94, 31.17], [-0.67, 1.04, 29.49], [-0.67, 3.64, 28.61], [-15.49, 4.94, 26.52], [-2.02, 4.94, 26.52], [-0.67, 1.04, 24.4], [-0.67, 3.64, 23.62], [-15.49, 2.32, 22.06], [-15.48, 4.9, 21.24], [-13.9, 1.02, 19.28], [-0.79, 1.08, 19.22], [-7.41, 4.94, 31.49], [-4.72, 4.94, 31.17], [-6.06, 1.04, 29.49], [-6.06, 3.64, 28.61], [-4.71, 4.94, 26.52], [-7.4, 4.94, 26.52], [-6.06, 1.04, 24.4], [-6.06, 3.64, 23.62], [-4.71, 2.32, 22.06], [-4.72, 4.91, 21.24], [-3.26, 1.08, 19.23], [-6.3, 1.03, 19.28]], "largest_force_eV_per_A": 0.018}, "notes_on_the_results": {"warnings": ["Alone, the slab of Ni₃Sn₄ has rearranged, moving an atom of Ni by 2.5 Å. Its bare levels are that slab's, and the work is measured against it."]}, "run_times": ["structure search with the learned potential PET-MAD and D3 (128 atoms): 374 s on 16 vCPUs (AMD EPYC).", "r²SCAN+rVV10 relaxation of a slab in our DFT code, 7 runs (56 to 128 atoms): 80 to 1,439 s each on 16 vCPUs (Intel Xeon).", "r²SCAN+rVV10 single point of a slab in our DFT code, 7 runs (56 to 128 atoms): 40 to 350 s each on 16 vCPUs (Intel Xeon)."]}